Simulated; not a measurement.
{"material": "amorphous Ta₈₀Nb₂₀ oxide", "family": "optical oxide films and glasses", "design": {"base": "Ta", "second": "Nb", "second_percent": 20, "third": null, "third_percent": 0, "fourth": null, "fourth_percent": 0}, "nominal_atomic_percent": {"Nb": 5.71, "O": 71.43, "Ta": 22.86}, "method": "One cell of this glass, which learned potentials quenched from the melt and DFT then relaxed. One cell's values scatter about the glass's. Springs kept the hot anions from pairing. So fast a quench leaves more disorder than a real glass has, and the composition may really crystallise or unmix. VASP then calculated the cells in r²SCAN+rVV10 at one k-point, without spin. A cell counts as relaxed if no force is over 0.15 eV/Å. A learned potential proposes how the ions follow a strain or a field, and directions in which it slides are pinned. That can leave one cell's modulus a fifth too high. The moduli are Voigt's averages, an upper bound. Neighbours are counted within 1.32 times the cation's usual distance to its three nearest anions, and their means are over the cations. The mean bond length averages each kind of bond's median. The formation energy is from the elements' crystals and molecules, whose runs had their own cutoff and k-meshes, with no correction. The electrons' responses are plain r²SCAN's. The spectrum is of independent electrons on a finer mesh, with the empty bands raised by HSE06's shift. Tauc's line is fitted where α is 30,000 to 200,000 per cm, and no gap is given where it ends well below the cells' lowest transitions. The index is at 633 nm, from ε∞ in a finite field, with that spectrum's dispersion.", "check_against_measurements": {"summary": "Against measurements on dense films and bulk glasses of oxides and oxynitrides, this method's mean error, and its root-mean-square error in a change, were: density 1% low and 5% (45 cases); Young's modulus 18% low and 21% (29 cases); index 1% high and 3% (34 cases); dielectric constant κ 3% low and 37% (76 cases); Tauc gap 13% low and 23% (31 cases, and 1 with no value). Over amorphous materials of all sorts, they were 1% high and 2% for 50 bond lengths, and 1% high and 13% for 53 coordination numbers. No formation energy or thermal conductivity was compared.", "properties": {"density": {"bar": "met", "least_change_taken_as_resolved": "12%"}, "Young's modulus": {"bar": "missed, with an error in a change of 21% (23% among films), against a bar of 11% and 64% for predicting no change", "least_change_taken_as_resolved": "26%"}, "refractive index": {"bar": "missed, with an error in a change of 4.1% among films, against a bar of 3.5% and 19% for predicting no change", "least_change_taken_as_resolved": "7%"}, "dielectric constant κ": {"bar": "missed, with an error in a change of 37% (45% among films), against a bar of 15% and 90% for predicting no change", "least_change_taken_as_resolved": "57%"}, "Tauc gap": {"bar": "missed, with an error in a change of 23%, against a bar of 9% and 39% for predicting no change", "least_change_taken_as_resolved": "26%"}, "mean bond length": {"bar": "missed, with an error in a change of 2.7% among films, against a bar of 2% and 22% for predicting no change", "least_change_taken_as_resolved": "4%"}, "mean coordination number": {"bar": "missed, with an error in a change of 13% (15% among films), against a bar of 10% and 69% for predicting no change", "least_change_taken_as_resolved": "17%"}}}, "atoms_in_the_cell": {"Nb": 6, "O": 70, "Ta": 22}, "density_g_per_cm3": 6.748, "youngs_modulus_gpa": 106.743, "mean_coordination": 5.75, "mean_bond_length_angstrom": 1.969, "formation_energy_ev_per_atom": -2.986, "bulk_modulus_gpa": 81.565, "shear_modulus_gpa": 41.635, "failures": [], "structure_from_the_learned_potential": {"cubic_cell_side_angstrom": 11.183, "positions_angstrom": {"Nb": [[0.233, 2.885, 0.192], [0.792, 8.961, 6.057], [8.058, 1.107, 5.245], [9.016, 7.347, 1.546], [7.113, 4.871, 2.616], [9.326, 7.37, 4.6]], "O": [[1.75, 7.4, 6.393], [0.491, 1.323, 3.931], [1.386, 5.19, 3.953], [6.979, 2.751, 10.52], [1.018, 2.758, 9.581], [5.28, 9.358, 2.482], [2.146, 9.833, 7.251], [6.132, 8.007, 10.677], [10.057, 2.377, 8.108], [8.034, 6.595, 3.25], [4.189, 9.96, 0.233], [6.247, 4.681, 4.289], [5.787, 9.33, 7.474], [0.727, 0.911, 7.53], [9.611, 0.599, 6.046], [7.576, 8.742, 1.375], [3.162, 0.557, 5.715], [3.87, 6.816, 0.122], [0.353, 3.355, 2.095], [8.088, 1.123, 8.553], [0.525, 4.987, 8.029], [7.154, 11.124, 1.168], [0.602, 4.773, 10.909], [7.32, 7.33, 7.83], [9.334, 4.702, 9.469], [5.359, 6.586, 2.301], [10.52, 10.961, 9.712], [3.184, 5.079, 9.078], [9.216, 8.823, 3.194], [1.396, 10.107, 4.708], [10.056, 6.664, 0.15], [2.82, 7.793, 3.404], [9.722, 2.533, 10.875], [9.901, 7.532, 8.891], [2.656, 2.521, 7.453], [10.401, 6.554, 2.712], [5.593, 5.484, 7.014], [0.389, 3.311, 5.781], [5.678, 5.101, 10.07], [8.351, 3.686, 2.574], [4.315, 1.57, 0.354], [7.545, 3.78, 7.83], [3.333, 4.07, 0.266], [1.382, 6.819, 9.553], [7.632, 6.112, 0.888], [8.044, 2.936, 5.286], [1.616, 6.473, 1.332], [1.058, 1.132, 0.507], [0.163, 7.981, 4.345], [4.723, 2.944, 9.102], [8.363, 5.76, 5.64], [5.783, 4.296, 1.282], [2.615, 0.297, 9.62], [8.25, 8.552, 5.562], [4.66, 0.472, 8.011], [6.722, 0.45, 6.261], [5.379, 3.101, 6.302], [3.889, 7.342, 7.928], [10.63, 9.727, 7.197], [8.384, 10.045, 8.008], [9.915, 9.165, 0.781], [2.921, 4.961, 6.575], [2.658, 2.572, 3.952], [6.39, 10.585, 9.972], [2.894, 0.163, 2.381], [5.253, 7.739, 5.195], [10.028, 0.315, 1.67], [8.011, 0.176, 3.64], [10.283, 7.4, 6.353], [1.528, 9.841, 0.466]], "Ta": [[2.729, 0.38, 7.642], [4.211, 3.796, 7.482], [0.959, 3.224, 3.934], [1.152, 6.768, 3.087], [2.215, 6.212, 7.799], [6.384, 10.974, 8.123], [9.934, 0.327, 7.961], [0.706, 2.996, 7.702], [7.067, 4.469, 6.026], [2.479, 5.631, 10.912], [6.05, 9.705, 0.429], [5.113, 3.19, 10.931], [11.059, 10.603, 0.29], [5.509, 7.473, 7.072], [8.372, 2.981, 9.284], [8.587, 10.364, 2.14], [8.899, 8.282, 7.461], [5.728, 6.317, 0.212], [2.947, 0.173, 0.318], [2.215, 0.562, 4.069], [10.653, 5.981, 9.686], [4.686, 7.901, 3.374]]}}, "structure_relaxed_by_dft": {"cubic_cell_side_angstrom": 11.167, "positions_angstrom": {"Nb": [[0.264, 2.877, 0.18], [0.788, 8.97, 6.038], [8.035, 1.138, 5.2], [9.01, 7.325, 1.546], [7.086, 4.838, 2.633], [9.329, 7.342, 4.592]], "O": [[1.742, 7.396, 6.36], [0.49, 1.344, 3.929], [1.416, 5.198, 3.968], [6.958, 2.722, 10.527], [1.024, 2.756, 9.564], [5.29, 9.362, 2.46], [2.124, 9.822, 7.23], [6.157, 7.974, 10.627], [10.033, 2.384, 8.099], [8.051, 6.537, 3.249], [4.162, 9.879, 0.213], [6.226, 4.688, 4.31], [5.773, 9.341, 7.465], [0.71, 0.923, 7.503], [9.567, 0.61, 6.02], [7.561, 8.706, 1.374], [3.165, 0.541, 5.699], [3.879, 6.798, 0.121], [0.393, 3.373, 2.078], [8.067, 1.131, 8.556], [0.511, 4.996, 8.027], [7.146, 11.094, 1.125], [0.605, 4.775, 10.889], [7.308, 7.325, 7.825], [9.325, 4.696, 9.486], [5.377, 6.566, 2.292], [10.493, 10.969, 9.691], [3.188, 5.071, 9.057], [9.192, 8.797, 3.196], [1.363, 10.123, 4.686], [10.06, 6.681, 0.148], [2.853, 7.78, 3.415], [9.733, 2.511, 10.861], [9.88, 7.519, 8.862], [2.635, 2.52, 7.436], [10.4, 6.543, 2.716], [5.561, 5.48, 7.036], [0.381, 3.328, 5.773], [5.681, 5.066, 10.064], [8.306, 3.625, 2.621], [4.301, 1.522, 0.358], [7.527, 3.788, 7.859], [3.299, 4.029, 0.268], [1.391, 6.815, 9.532], [7.635, 6.074, 0.898], [8.049, 2.975, 5.312], [1.638, 6.446, 1.329], [1.08, 1.119, 0.501], [0.181, 7.983, 4.32], [4.679, 2.927, 9.112], [8.338, 5.781, 5.663], [5.76, 4.273, 1.284], [2.605, 0.27, 9.596], [8.242, 8.538, 5.547], [4.642, 0.506, 7.985], [6.723, 0.478, 6.244], [5.391, 3.091, 6.325], [3.87, 7.354, 7.921], [10.593, 9.72, 7.175], [8.361, 10.054, 7.98], [9.881, 9.15, 0.772], [2.902, 4.952, 6.555], [2.675, 2.585, 3.935], [6.354, 10.558, 9.942], [2.908, 0.154, 2.368], [5.297, 7.719, 5.188], [10.019, 0.317, 1.675], [7.96, 0.163, 3.617], [10.291, 7.388, 6.335], [1.509, 9.799, 0.491]], "Ta": [[2.702, 0.396, 7.639], [4.201, 3.803, 7.489], [0.968, 3.239, 3.919], [1.181, 6.774, 3.085], [2.231, 6.229, 7.773], [6.371, 11.001, 8.109], [9.904, 0.335, 7.942], [0.692, 3.017, 7.678], [7.047, 4.479, 6.054], [2.481, 5.616, 10.892], [6.034, 9.662, 0.42], [5.089, 3.156, 10.936], [11.032, 10.591, 0.287], [5.512, 7.49, 7.072], [8.363, 2.977, 9.301], [8.567, 10.343, 2.128], [8.889, 8.291, 7.43], [5.74, 6.297, 0.216], [2.934, 0.121, 0.324], [2.225, 0.583, 4.058], [10.648, 5.984, 9.66], [4.718, 7.896, 3.369]]}}, "run_times": ["melt and quench on the learned potential PET-MAD-S 1.6 (with VASP's single points, to correct its pressure), 6 runs (98 atoms): 7,315 to 9,386 s each on 4 vCPUs (AMD EPYC).", "r²SCAN+rVV10 relaxation in VASP, 6 runs (98 atoms): 492 to 1,377 s each on 16 vCPUs (AMD EPYC, Intel Xeon).", "r²SCAN response to a field in VASP, 4 runs (98 atoms): 1,904 to 6,591 s each on 16 vCPUs (AMD EPYC, Intel Xeon).", "r²SCAN+rVV10 force constants in VASP, 4 runs (98 atoms): 598 to 1,140 s each on 16 vCPUs (AMD EPYC, Intel Xeon).", "r²SCAN+rVV10 elastic constants in VASP, 6 runs (98 atoms): 886 to 1,674 s each on 16 vCPUs (AMD EPYC, Intel Xeon).", "HSE06 levels in VASP, 4 runs (98 atoms): 301 to 953 s each on 16 vCPUs (AMD EPYC, Intel Xeon).", "r²SCAN optical spectrum in VASP, 4 runs (98 atoms): 920 to 1,630 s each on 16 vCPUs (AMD EPYC)."]}